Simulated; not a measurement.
{"material": "amorphous Mg₀.₈Sc₀.₂O₀.₉₄N₀.₁ on InAs", "family": "amorphous insulators on silicon, germanium and other cubic channels", "design": {"channel": "InAs", "host": "Mg", "guest": "Sc", "share": 0.2, "nitrogen": 0.1}, "what": "one periodic stack of amorphous Mg₀.₈Sc₀.₂O₀.₉₄N₀.₁ and InAs(001), with two interfaces", "formula": "In48Mg76Sc19As40N11O100", "method": "A stack is periodic, with two abrupt interfaces on InAs(001), and has no native oxide, interlayer, hydrogen or fixed charge. Both of the channel's faces end in In. The insulator has just enough extra anions to take the electrons of the faces' cut bonds. The insulator was melted and quenched between the faces by the learned potential PET-MAD, with every mass set to 25 u, under restraints that keep the channel whole, its back bonds free of anions, the anions apart and the film unpolarised. Then r²SCAN relaxed it for up to about eight steps at one k-point, with the channel's inner planes held, and lined up the two sides by the potentials at their atoms. The insulator's edges are medians over 6 cells of the glass alone, which PET-MAD quenched and r²SCAN relaxed. They are from PBE0 with 1/ε∞ of exact exchange, in one snapshot of PET-MAD's zero-point and 300 K vibrations. The channel's edges are HSE06's at r²SCAN's lattice, with the valence edge raised as spin–orbit coupling raises r²SCAN's. The code is our DFT code, but for the channel's lattice and spin–orbit shift and the glass's ε∞, which are VASP's.", "check_against_measurements": {"summary": "This method failed its check, against internal photoemission from one group on 12 channels and photoemission from seven groups on silicon. Between channels, a change in the insulator's conduction edge over the channel's valence edge was 0.68 eV off (root mean square), where 0.5 was allowed and predicting no change gives 0.70. A change of insulator was 0.69 eV off for electrons, against 0.64, and 0.87 for holes, against 0.92. Without silica, both were about twice as far off as predicting no change. Against internal photoemission, the conduction edges of insulators other than silica lay 0.5 eV too low on silicon, on average, and 0.5 eV too high on germanium. Barriers for holes were 0.7 eV too high on average, and Al₂O₃'s and HfO₂'s on silicon 0.9 to 2.3 eV too high. Nine of the alloy channels weren't compared, SiGe among them. The channel's gap, which the barrier for electrons subtracts, is unchecked, as are the density, the permittivity and the bonds.", "properties": {}}, "caveats": ["The potential feels no long-range field, and it sets where the ions near the interface end up, and so the interface's dipole. Melting eight pairs again in r²SCAN moved their mean barriers by up to 0.7 eV, and the standard errors leave that out.", "A stack has a gap if r²SCAN gives it over 0.3 eV at its one k-point. The others are averaged in, and the mean is unsound if they are the majority.", "By our own rule, a cell is partly crystallised if its cations' strongest Bragg peak is over half a perfect crystal's. Glassy ones have 0.15 to 0.4 of it, and some lie between.", "The hybrid's gaps of these glasses can miss those of real films by about 2 eV either way. Silica's is 9.9 eV against a measured 8.9 (Afanas'ev and Stesmans, 2000)."], "this_stack": {"electron_barrier_ev": 2.556, "hole_barrier_ev": 1.914, "r2scan_gap_at_one_k_point_ev": 1.235}, "mean_of_all_stacks": {"electron_barrier_ev": 2.784, "hole_barrier_ev": 1.686, "percent_with_a_gap": 90.0}, "partly_crystallised": false, "strongest_bragg_peak_of_the_cations": 0.123, "mean_atom_of_the_channel_faces": {"bonds_to_insulator_anions": 2.062, "bonds_to_insulator_cations": 0.688, "bonds_along_the_face": 0.0, "share_with_under_four_bonds": 0.125}, "largest_force_left_ev_angstrom": 0.188, "quench_ps": 13.8, "structure_from_learned_potential": {"lattice_angstrom": [[12.219, 0.0, 0.0], [0.0, 12.219, 0.0], [0.0, 0.0, 35.172]], "sites_fractional": [["In", 0.0316, 0.0436, 0.4348], ["In", 0.2704, 0.2527, 0.4306], ["In", 0.0056, 0.5105, 0.429], ["In", 0.2424, 0.7679, 0.4354], ["In", 0.4823, 0.9773, 0.4374], ["In", 0.7608, 0.2814, 0.4224], ["In", 0.492, 0.5192, 0.4375], ["In", 0.7492, 0.7454, 0.445], ["As", 0.138, 0.3815, 0.3904], ["As", 0.3879, 0.1193, 0.3897], ["As", 0.1221, 0.8918, 0.3915], ["As", 0.3717, 0.6372, 0.3926], ["As", 0.6101, 0.3932, 0.3892], ["As", 0.8741, 0.1256, 0.3914], ["As", 0.6314, 0.8708, 0.3973], ["As", 0.8662, 0.6351, 0.3926], ["In", 0.0066, 0.2539, 0.3487], ["In", 0.2525, 0.0052, 0.3466], ["In", 0.0007, 0.7553, 0.3493], ["In", 0.2553, 0.5063, 0.3471], ["In", 0.5009, 0.2513, 0.346], ["In", 0.7501, 0.9966, 0.3486], ["In", 0.5056, 0.7524, 0.3486], ["In", 0.7513, 0.5066, 0.3467], ["As", 0.125, 0.125, 0.304], ["As", 0.375, 0.375, 0.304], ["As", 0.125, 0.625, 0.304], ["As", 0.375, 0.875, 0.304], ["As", 0.625, 0.125, 0.304], ["As", 0.875, 0.375, 0.304], ["As", 0.625, 0.625, 0.304], ["As", 0.875, 0.875, 0.304], ["In", 0.0, 0.0, 0.2605], ["In", 0.25, 0.25, 0.2605], ["In", 0.0, 0.5, 0.2605], ["In", 0.25, 0.75, 0.2605], ["In", 0.5, 0.0, 0.2605], ["In", 0.75, 0.25, 0.2605], ["In", 0.5, 0.5, 0.2605], ["In", 0.75, 0.75, 0.2605], ["As", 0.125, 0.375, 0.2171], ["As", 0.375, 0.125, 0.2171], ["As", 0.125, 0.875, 0.2171], ["As", 0.375, 0.625, 0.2171], ["As", 0.625, 0.375, 0.2171], ["As", 0.875, 0.125, 0.2171], ["As", 0.625, 0.875, 0.2171], ["As", 0.875, 0.625, 0.2171], ["In", 0.0, 0.25, 0.1737], ["In", 0.25, 0.0, 0.1737], ["In", 0.0, 0.75, 0.1737], ["In", 0.25, 0.5, 0.1737], ["In", 0.5, 0.25, 0.1737], ["In", 0.75, 0.0, 0.1737], ["In", 0.5, 0.75, 0.1737], ["In", 0.75, 0.5, 0.1737], ["As", 0.125, 0.125, 0.1303], ["As", 0.375, 0.375, 0.1303], ["As", 0.125, 0.625, 0.1303], ["As", 0.375, 0.875, 0.1303], ["As", 0.625, 0.125, 0.1303], ["As", 0.875, 0.375, 0.1303], ["As", 0.625, 0.625, 0.1303], ["As", 0.875, 0.875, 0.1303], ["In", 0.0081, 0.9923, 0.0813], ["In", 0.249, 0.2499, 0.089], ["In", 0.0012, 0.4964, 0.0881], ["In", 0.2449, 0.7567, 0.0862], ["In", 0.5004, 0.0005, 0.0878], ["In", 0.7561, 0.2434, 0.0836], ["In", 0.5094, 0.492, 0.0875], ["In", 0.7546, 0.7482, 0.0867], ["As", 0.1192, 0.3616, 0.0458], ["As", 0.389, 0.1472, 0.0447], ["As", 0.149, 0.8748, 0.0321], ["As", 0.3791, 0.6221, 0.0484], ["As", 0.6308, 0.3738, 0.0376], ["As", 0.8824, 0.122, 0.0339], ["As", 0.6239, 0.8785, 0.0452], ["As", 0.888, 0.6251, 0.0449], ["In", 0.0262, 0.243, 0.9905], ["In", 0.2849, 0.0618, 0.9893], ["In", 0.0363, 0.7116, 0.9967], ["In", 0.2544, 0.491, 0.0108], ["In", 0.4732, 0.2897, 0.9944], ["In", 0.7369, 0.0003, 0.9961], ["In", 0.521, 0.7227, 0.0069], ["In", 0.7529, 0.5152, 0.0003], ["Mg", 0.36, 0.333, 0.9211], ["O", 0.6222, 0.9316, 0.7389], ["Mg", 0.8042, 0.4458, 0.5792], ["Mg", 0.8815, 0.7947, 0.8428], ["O", 0.171, 0.4011, 0.8889], ["O", 0.8514, 0.473, 0.7614], ["O", 0.9138, 0.5038, 0.8764], ["Mg", 0.8146, 0.0665, 0.6636], ["Mg", 0.0951, 0.0007, 0.936], ["Mg", 0.0881, 0.4639, 0.5246], ["Mg", 0.8218, 0.8399, 0.6208], ["Mg", 0.2185, 0.9892, 0.6808], ["Mg", 0.2846, 0.3129, 0.5432], ["O", 0.3777, 0.8619, 0.4598], ["O", 0.1343, 0.1681, 0.4475], ["O", 0.9481, 0.9932, 0.9189], ["O", 0.5033, 0.1317, 0.6097], ["Sc", 0.4641, 0.7918, 0.5859], ["O", 0.4564, 0.7774, 0.9545], ["O", 0.2132, 0.5596, 0.5182], ["O", 0.1169, 0.6437, 0.4381], ["Mg", 0.4177, 0.1543, 0.5139], ["Mg", 0.101, 0.6577, 0.4916], ["O", 0.8319, 0.9502, 0.7419], ["Mg", 0.3086, 0.7243, 0.8126], ["O", 0.5378, 0.135, 0.7063], ["N", 0.8185, 0.9588, 0.8435], ["O", 0.5414, 0.6101, 0.8774], ["O", 0.7575, 0.0359, 0.5187], ["O", 0.7278, 0.6955, 0.7382], ["N", 0.3718, 0.9904, 0.9435], ["N", 0.7523, 0.7295, 0.5035], ["Sc", 0.9807, 0.9993, 0.8648], ["O", 0.2716, 0.087, 0.7712], ["O", 0.7992, 0.3094, 0.8286], ["Mg", 0.2068, 0.5293, 0.7812], ["O", 0.3384, 0.4772, 0.8162], ["Mg", 0.6493, 0.2125, 0.929], ["N", 0.1944, 0.8024, 0.6782], ["Mg", 0.4612, 0.5636, 0.6117], ["O", 0.9672, 0.4611, 0.5621], ["Mg", 0.727, 0.9447, 0.7901], ["O", 0.6479, 0.6407, 0.9848], ["O", 0.5461, 0.8822, 0.8888], ["Mg", 0.3927, 0.1289, 0.7358], ["Mg", 0.4522, 0.1843, 0.6601], ["Sc", 0.1699, 0.2181, 0.7631], ["Mg", 0.2703, 0.3647, 0.8464], ["O", 0.4759, 0.9144, 0.6378], ["Mg", 0.6699, 0.6865, 0.7917], ["O", 0.0215, 0.1196, 0.5724], ["Mg", 0.9533, 0.2724, 0.8159], ["Mg", 0.4742, 0.1567, 0.8852], ["Sc", 0.5443, 0.9352, 0.9419], ["Mg", 0.6759, 0.6703, 0.6081], ["Mg", 0.5258, 0.3232, 0.7106], ["Mg", 0.653, 0.4269, 0.645], ["O", 0.1412, 0.58, 0.9793], ["Mg", 0.1678, 0.7194, 0.7303], ["O", 0.6195, 0.8309, 0.8117], ["O", 0.1573, 0.6361, 0.8285], ["Mg", 0.8689, 0.6347, 0.6664], ["O", 0.1346, 0.1221, 0.97], ["O", 0.6548, 0.342, 0.7441], ["Sc", 0.3818, 0.8089, 0.6741], ["Mg", 0.4636, 0.7344, 0.8978], ["Mg", 0.1536, 0.1772, 0.5019], ["O", 0.9892, 0.5308, 0.6516], ["O", 0.9187, 0.7464, 0.7913], ["O", 0.821, 0.1806, 0.7028], ["Mg", 0.3729, 0.0368, 0.5944], ["Mg", 0.8589, 0.4675, 0.8235], ["Sc", 0.3745, 0.5518, 0.5322], ["O", 0.1231, 0.3109, 0.5319], ["N", 0.4899, 0.7375, 0.7092], ["O", 0.7079, 0.2831, 0.4803], ["Sc", 0.8683, 0.6169, 0.5269], ["O", 0.1232, 0.1245, 0.7046], ["O", 0.0818, 0.6152, 0.9052], ["Mg", 0.0086, 0.8119, 0.5777], ["O", 0.7483, 0.4814, 0.5227], ["O", 0.3384, 0.3874, 0.9725], ["Mg", 0.9196, 0.6371, 0.9123], ["N", 0.6966, 0.1122, 0.7886], ["Mg", 0.4325, 0.6068, 0.7417], ["Mg", 0.2004, 0.7054, 0.5569], ["O", 0.1977, 0.2421, 0.8205], ["O", 0.3366, 0.2451, 0.695], ["O", 0.5412, 0.2472, 0.536], ["Sc", 0.001, 0.5906, 0.5991], ["O", 0.0091, 0.2373, 0.7668], ["O", 0.6659, 0.3625, 0.5911], ["Mg", 0.7545, 0.7105, 0.9523], ["Mg", 0.7525, 0.8859, 0.5386], ["O", 0.7702, 0.0891, 0.61], ["Mg", 0.701, 0.6105, 0.8743], ["Mg", 0.6706, 0.3361, 0.8624], ["O", 0.0197, 0.4251, 0.814], ["Mg", 0.1137, 0.9155, 0.5187], ["O", 0.4174, 0.9237, 0.5571], ["O", 0.3104, 0.2551, 0.4891], ["O", 0.1245, 0.8454, 0.7643], ["O", 0.6847, 0.9731, 0.6693], ["Sc", 0.698, 0.0906, 0.7329], ["O", 0.716, 0.8741, 0.9544], ["Mg", 0.2729, 0.9304, 0.7617], ["Mg", 0.8571, 0.8704, 0.9251], ["Sc", 0.8054, 0.3729, 0.7185], ["Mg", 0.3017, 0.4024, 0.7067], ["O", 0.5289, 0.3271, 0.6532], ["O", 0.2595, 0.0799, 0.635], ["O", 0.7432, 0.737, 0.6574], ["O", 0.1755, 0.858, 0.9296], ["O", 0.1655, 0.5955, 0.5986], ["Mg", 0.1714, 0.142, 0.5932], ["Mg", 0.662, 0.4702, 0.7819], ["Sc", 0.5124, 0.2999, 0.5909], ["O", 0.0653, 0.5813, 0.7425], ["O", 0.0397, 0.8324, 0.855], ["O", 0.2939, 0.1477, 0.5552], ["O", 0.518, 0.076, 0.4819], ["O", 0.9269, 0.7556, 0.7071], ["O", 0.153, 0.0496, 0.8845], ["Mg", 0.5301, 0.9694, 0.6938], ["O", 0.8921, 0.3722, 0.4434], ["O", 0.3867, 0.854, 0.7905], ["N", 0.3778, 0.4282, 0.5786], ["Mg", 0.0713, 0.7539, 0.8064], ["Sc", 0.7528, 0.8387, 0.7088], ["O", 0.4353, 0.4449, 0.7311], ["O", 0.4909, 0.2502, 0.9369], ["O", 0.4, 0.0418, 0.8535], ["Sc", 0.1588, 0.7518, 0.8857], ["Mg", 0.9789, 0.1916, 0.7153], ["N", 0.3222, 0.7958, 0.8691], ["O", 0.1516, 0.8621, 0.5678], ["Mg", 0.6058, 0.3789, 0.5103], ["O", 0.5679, 0.386, 0.8197], ["O", 0.6323, 0.1748, 0.8722], ["Mg", 0.9611, 0.8595, 0.7514], ["Mg", 0.7674, 0.2303, 0.5859], ["O", 0.0359, 0.0368, 0.4963], ["O", 0.3786, 0.7012, 0.6272], ["O", 0.8196, 0.5494, 0.9471], ["Mg", 0.4285, 0.3859, 0.783], ["Mg", 0.2006, 0.2101, 0.6655], ["Sc", 0.0052, 0.2906, 0.5748], ["Sc", 0.8502, 0.3704, 0.4974], ["O", 0.5409, 0.5925, 0.7834], ["Mg", 0.3407, 0.1543, 0.8181], ["O", 0.4415, 0.2285, 0.7789], ["O", 0.3675, 0.2668, 0.8714], ["Mg", 0.8941, 0.6364, 0.7506], ["Sc", 0.7692, 0.1303, 0.8401], ["O", 0.2338, 0.5054, 0.6696], ["Sc", 0.074, 0.512, 0.859], ["Mg", 0.6259, 0.651, 0.6896], ["O", 0.9745, 0.5267, 0.4897], ["Mg", 0.601, 0.2453, 0.7901], ["O", 0.9695, 0.159, 0.8523], ["Mg", 0.9062, 0.09, 0.526], ["Mg", 0.2262, 0.4409, 0.616], ["Mg", 0.0885, 0.5002, 0.6948], ["O", 0.9246, 0.9531, 0.65], ["O", 0.3621, 0.9663, 0.7098], ["N", 0.5104, 0.5161, 0.4951], ["Mg", 0.515, 0.8266, 0.759], ["N", 0.1248, 0.2995, 0.6209], ["O", 0.9242, 0.7516, 0.9549], ["Mg", 0.978, 0.3682, 0.6486], ["O", 0.0162, 0.6856, 0.5427], ["O", 0.9608, 0.7391, 0.6241], ["O", 0.5904, 0.5706, 0.6424], ["O", 0.1886, 0.3863, 0.7479], ["Mg", 0.6495, 0.1406, 0.5028], ["O", 0.6287, 0.0763, 0.9583], ["N", 0.7924, 0.7415, 0.8895], ["Mg", 0.9248, 0.0282, 0.601], ["O", 0.6668, 0.8539, 0.5897], ["O", 0.7697, 0.4811, 0.6797], ["O", 0.8747, 0.3215, 0.6117], ["O", 0.9808, 0.3597, 0.7035], ["Mg", 0.688, 0.8605, 0.8653], ["O", 0.2879, 0.6533, 0.7608], ["O", 0.8139, 0.6079, 0.5844], ["Mg", 0.024, 0.8243, 0.6665], ["Mg", 0.1061, 0.4757, 0.9375], ["Mg", 0.8623, 0.4109, 0.9215], ["Mg", 0.3479, 0.8433, 0.5138], ["Mg", 0.0177, 0.4125, 0.758], ["Mg", 0.2276, 0.66, 0.6449], ["Mg", 0.4924, 0.5316, 0.8333], ["O", 0.5538, 0.6492, 0.5707], ["Mg", 0.4652, 0.897, 0.8371], ["O", 0.9959, 0.3592, 0.9494], ["Sc", 0.2951, 0.9642, 0.8896], ["Mg", 0.6286, 0.6147, 0.5222], ["Sc", 0.6199, 0.9954, 0.6164], ["O", 0.8678, 0.2508, 0.5372], ["O", 0.7254, 0.3422, 0.9142], ["O", 0.887, 0.9036, 0.5697], ["O", 0.1906, 0.7963, 0.4945], ["Mg", 0.3088, 0.8369, 0.9584], ["O", 0.7334, 0.5659, 0.8221], ["O", 0.3598, 0.7112, 0.5459], ["Mg", 0.1224, 0.1983, 0.8677]]}, "structure_after_r2scan": {"lattice_angstrom": [[12.219, 0.0, 0.0], [0.0, 12.219, 0.0], [0.0, 0.0, 35.172]], "sites_fractional": [["In", 0.0279, 0.0353, 0.4361], ["In", 0.2638, 0.249, 0.4328], ["In", 0.9971, 0.505, 0.4297], ["In", 0.2342, 0.7617, 0.4362], ["In", 0.4738, 0.9702, 0.4377], ["In", 0.7546, 0.2749, 0.4227], ["In", 0.4884, 0.5128, 0.4383], ["In", 0.7434, 0.7417, 0.4463], ["As", 0.1336, 0.3773, 0.3917], ["As", 0.3839, 0.1184, 0.3909], ["As", 0.1195, 0.888, 0.3912], ["As", 0.3685, 0.6333, 0.3935], ["As", 0.6074, 0.3901, 0.389], ["As", 0.8718, 0.1206, 0.3921], ["As", 0.6277, 0.8686, 0.3979], ["As", 0.8618, 0.6333, 0.393], ["In", 0.0035, 0.2505, 0.3494], ["In", 0.2509, 0.0039, 0.3473], ["In", 0.9982, 0.7518, 0.3498], ["In", 0.2527, 0.5029, 0.3481], ["In", 0.4978, 0.2478, 0.3466], ["In", 0.7468, 0.9935, 0.3489], ["In", 0.5028, 0.749, 0.3495], ["In", 0.749, 0.5044, 0.3472], ["As", 0.125, 0.125, 0.304], ["As", 0.375, 0.375, 0.304], ["As", 0.125, 0.625, 0.304], ["As", 0.375, 0.875, 0.304], ["As", 0.625, 0.125, 0.304], ["As", 0.875, 0.375, 0.304], ["As", 0.625, 0.625, 0.304], ["As", 0.875, 0.875, 0.304], ["In", 0.0, 0.0, 0.2605], ["In", 0.25, 0.25, 0.2605], ["In", 0.0, 0.5, 0.2605], ["In", 0.25, 0.75, 0.2605], ["In", 0.5, 0.0, 0.2605], ["In", 0.75, 0.25, 0.2605], ["In", 0.5, 0.5, 0.2605], ["In", 0.75, 0.75, 0.2605], ["As", 0.125, 0.375, 0.2171], ["As", 0.375, 0.125, 0.2171], ["As", 0.125, 0.875, 0.2171], ["As", 0.375, 0.625, 0.2171], ["As", 0.625, 0.375, 0.2171], ["As", 0.875, 0.125, 0.2171], ["As", 0.625, 0.875, 0.2171], ["As", 0.875, 0.625, 0.2171], ["In", 0.0, 0.25, 0.1737], ["In", 0.25, 0.0, 0.1737], ["In", 0.0, 0.75, 0.1737], ["In", 0.25, 0.5, 0.1737], ["In", 0.5, 0.25, 0.1737], ["In", 0.75, 0.0, 0.1737], ["In", 0.5, 0.75, 0.1737], ["In", 0.75, 0.5, 0.1737], ["As", 0.125, 0.125, 0.1303], ["As", 0.375, 0.375, 0.1303], ["As", 0.125, 0.625, 0.1303], ["As", 0.375, 0.875, 0.1303], ["As", 0.625, 0.125, 0.1303], ["As", 0.875, 0.375, 0.1303], ["As", 0.625, 0.625, 0.1303], ["As", 0.875, 0.875, 0.1303], ["In", 0.0029, 0.9961, 0.0817], ["In", 0.2499, 0.2485, 0.0877], ["In", 0.9967, 0.5005, 0.0869], ["In", 0.2438, 0.7575, 0.0864], ["In", 0.4989, 0.0022, 0.0872], ["In", 0.7543, 0.2431, 0.0826], ["In", 0.5113, 0.4895, 0.0872], ["In", 0.758, 0.7449, 0.0854], ["As", 0.1113, 0.3569, 0.0464], ["As", 0.3887, 0.1451, 0.0429], ["As", 0.1436, 0.8811, 0.035], ["As", 0.3755, 0.6192, 0.0501], ["As", 0.6268, 0.3702, 0.0362], ["As", 0.8761, 0.1195, 0.0326], ["As", 0.6208, 0.8754, 0.0457], ["As", 0.8962, 0.6342, 0.0418], ["In", 0.0258, 0.2357, 0.9894], ["In", 0.2777, 0.0418, 0.9922], ["In", 0.0492, 0.7282, 0.9876], ["In", 0.2477, 0.4892, 0.0137], ["In", 0.4637, 0.2896, 0.9916], ["In", 0.7251, 0.9981, 0.995], ["In", 0.5155, 0.7203, 0.0082], ["In", 0.7544, 0.5155, 0.0023], ["Mg", 0.318, 0.3264, 0.9231], ["O", 0.6114, 0.913, 0.7394], ["Mg", 0.7946, 0.4332, 0.5791], ["Mg", 0.8693, 0.7867, 0.844], ["O", 0.1819, 0.4119, 0.894], ["O", 0.8441, 0.457, 0.7636], ["O", 0.908, 0.4928, 0.877], ["Mg", 0.8031, 0.0511, 0.6642], ["Mg", 0.0923, 0.9819, 0.9388], ["Mg", 0.0796, 0.4535, 0.5252], ["Mg", 0.8112, 0.8226, 0.622], ["Mg", 0.2074, 0.9721, 0.6806], ["Mg", 0.2743, 0.3044, 0.5444], ["O", 0.3708, 0.8538, 0.4603], ["O", 0.1384, 0.1513, 0.4502], ["O", 0.9442, 0.9818, 0.9218], ["O", 0.4906, 0.1186, 0.6095], ["Sc", 0.4556, 0.7786, 0.5863], ["O", 0.4562, 0.7672, 0.9546], ["O", 0.2064, 0.5476, 0.5191], ["O", 0.1106, 0.637, 0.4388], ["Mg", 0.4101, 0.1458, 0.5147], ["Mg", 0.095, 0.6481, 0.4925], ["O", 0.8215, 0.9362, 0.7429], ["Mg", 0.2971, 0.7124, 0.8166], ["O", 0.529, 0.1176, 0.7063], ["N", 0.8092, 0.9524, 0.846], ["O", 0.5327, 0.6017, 0.8766], ["O", 0.75, 0.0233, 0.5192], ["O", 0.7163, 0.6805, 0.7399], ["N", 0.3598, 0.9737, 0.9445], ["N", 0.7442, 0.7183, 0.5045], ["Sc", 0.9737, 0.9904, 0.8675], ["O", 0.2608, 0.0675, 0.7684], ["O", 0.8032, 0.2886, 0.8316], ["Mg", 0.1918, 0.5143, 0.783], ["O", 0.3278, 0.4576, 0.8179], ["Mg", 0.6323, 0.2077, 0.9282], ["N", 0.1836, 0.7858, 0.6797], ["Mg", 0.4501, 0.5495, 0.6129], ["O", 0.956, 0.4486, 0.5617], ["Mg", 0.721, 0.9301, 0.7911], ["O", 0.6445, 0.6377, 0.9884], ["O", 0.5317, 0.8775, 0.8883], ["Mg", 0.3819, 0.1111, 0.7335], ["Mg", 0.4468, 0.1702, 0.6603], ["Sc", 0.1597, 0.2027, 0.7605], ["Mg", 0.2526, 0.3487, 0.8472], ["O", 0.4655, 0.9, 0.6377], ["Mg", 0.6619, 0.6709, 0.794], ["O", 0.0071, 0.1058, 0.5726], ["Mg", 0.9651, 0.2565, 0.8213], ["Mg", 0.4542, 0.1596, 0.8845], ["Sc", 0.5328, 0.9278, 0.9423], ["Mg", 0.6649, 0.6554, 0.6089], ["Mg", 0.5177, 0.3101, 0.7112], ["Mg", 0.6455, 0.4137, 0.6458], ["O", 0.1454, 0.5833, 0.9802], ["Mg", 0.1574, 0.7027, 0.7322], ["O", 0.6153, 0.8184, 0.8132], ["O", 0.1476, 0.6289, 0.8315], ["Mg", 0.8575, 0.6167, 0.6679], ["O", 0.1326, 0.1122, 0.9698], ["O", 0.6448, 0.3282, 0.7453], ["Sc", 0.3707, 0.7935, 0.6743], ["Mg", 0.4571, 0.7246, 0.8979], ["Mg", 0.154, 0.1638, 0.5047], ["O", 0.9802, 0.5139, 0.6531], ["O", 0.9071, 0.7346, 0.7928], ["O", 0.8078, 0.165, 0.7038], ["Mg", 0.3614, 0.0203, 0.5953], ["Mg", 0.8553, 0.4511, 0.8244], ["Sc", 0.3677, 0.5407, 0.5332], ["O", 0.113, 0.3001, 0.5321], ["N", 0.4765, 0.7201, 0.7094], ["O", 0.7012, 0.2721, 0.4803], ["Sc", 0.8616, 0.6058, 0.528], ["O", 0.1105, 0.1137, 0.7051], ["O", 0.0664, 0.6099, 0.908], ["Mg", 1.0, 0.7978, 0.58], ["O", 0.7402, 0.4704, 0.5229], ["O", 0.3244, 0.3831, 0.9749], ["Mg", 0.9051, 0.6277, 0.9129], ["N", 0.6803, 0.096, 0.7892], ["Mg", 0.4197, 0.5919, 0.743], ["Mg", 0.1924, 0.6925, 0.5588], ["O", 0.1939, 0.225, 0.8174], ["O", 0.3269, 0.2289, 0.6941], ["O", 0.5349, 0.2351, 0.5369], ["Sc", 0.991, 0.5751, 0.6007], ["O", 0.9997, 0.2231, 0.7688], ["O", 0.6572, 0.3508, 0.5916], ["Mg", 0.7417, 0.7051, 0.9523], ["Mg", 0.7425, 0.8731, 0.5395], ["O", 0.7577, 0.0756, 0.6104], ["Mg", 0.692, 0.5968, 0.8755], ["Mg", 0.6681, 0.3263, 0.8618], ["O", 0.0253, 0.4144, 0.8161], ["Mg", 0.1026, 0.9034, 0.5207], ["O", 0.4098, 0.9112, 0.5576], ["O", 0.3076, 0.2523, 0.4903], ["O", 0.1148, 0.8305, 0.7657], ["O", 0.6746, 0.9559, 0.6695], ["Sc", 0.6861, 0.0729, 0.7334], ["O", 0.7036, 0.8713, 0.9534], ["Mg", 0.2651, 0.9102, 0.7611], ["Mg", 0.8462, 0.8637, 0.9253], ["Sc", 0.7959, 0.3589, 0.72], ["Mg", 0.2928, 0.3867, 0.7064], ["O", 0.5234, 0.3117, 0.654], ["O", 0.2449, 0.0624, 0.6346], ["O", 0.7326, 0.721, 0.6586], ["O", 0.1472, 0.8231, 0.9429], ["O", 0.1553, 0.5805, 0.5996], ["Mg", 0.158, 0.1252, 0.5929], ["Mg", 0.651, 0.4561, 0.7827], ["Sc", 0.5043, 0.2879, 0.5915], ["O", 0.0543, 0.5663, 0.7441], ["O", 0.025, 0.8219, 0.8569], ["O", 0.2758, 0.133, 0.5528], ["O", 0.5094, 0.0663, 0.4827], ["O", 0.9152, 0.7409, 0.7086], ["O", 0.1546, 0.0082, 0.8861], ["Mg", 0.5209, 0.9511, 0.6938], ["O", 0.8852, 0.3659, 0.4437], ["O", 0.3798, 0.8393, 0.7928], ["N", 0.369, 0.4151, 0.5795], ["Mg", 0.0601, 0.7438, 0.8086], ["Sc", 0.7429, 0.8217, 0.7098], ["O", 0.4252, 0.4304, 0.7314], ["O", 0.4723, 0.2544, 0.9335], ["O", 0.3985, 0.0352, 0.8504], ["Sc", 0.1408, 0.7467, 0.8896], ["Mg", 0.9645, 0.1763, 0.7175], ["N", 0.3054, 0.7804, 0.8759], ["O", 0.1425, 0.8495, 0.5696], ["Mg", 0.5984, 0.3666, 0.5107], ["O", 0.557, 0.3699, 0.8204], ["O", 0.6144, 0.1695, 0.8713], ["Mg", 0.9511, 0.8456, 0.7522], ["Mg", 0.7581, 0.218, 0.5868], ["O", 0.0263, 0.0237, 0.4969], ["O", 0.3669, 0.687, 0.6272], ["O", 0.8052, 0.5403, 0.9465], ["Mg", 0.415, 0.3714, 0.7829], ["Mg", 0.1899, 0.1942, 0.665], ["Sc", 0.9955, 0.2784, 0.5753], ["Sc", 0.8429, 0.3603, 0.498], ["O", 0.5304, 0.5801, 0.7846], ["Mg", 0.3312, 0.1336, 0.8127], ["O", 0.4297, 0.2141, 0.7771], ["O", 0.3102, 0.2296, 0.8791], ["Mg", 0.8853, 0.622, 0.7521], ["Sc", 0.7517, 0.1189, 0.8399], ["O", 0.2241, 0.4904, 0.6703], ["Sc", 0.0704, 0.5054, 0.8623], ["Mg", 0.6139, 0.6345, 0.6906], ["O", 0.9676, 0.5195, 0.4902], ["Mg", 0.5867, 0.2304, 0.7897], ["O", 0.9946, 0.1466, 0.8574], ["Mg", 0.8972, 0.0814, 0.5256], ["Mg", 0.2161, 0.4268, 0.6168], ["Mg", 0.08, 0.4826, 0.6968], ["O", 0.9134, 0.9379, 0.6504], ["O", 0.3532, 0.9488, 0.7091], ["N", 0.5032, 0.5039, 0.4959], ["Mg", 0.5054, 0.8057, 0.7587], ["N", 0.1149, 0.2848, 0.6209], ["O", 0.91, 0.7441, 0.955], ["Mg", 0.9697, 0.3511, 0.6498], ["O", 0.0092, 0.6734, 0.5442], ["O", 0.9514, 0.7225, 0.6259], ["O", 0.5799, 0.5556, 0.643], ["O", 0.1772, 0.3716, 0.7464], ["Mg", 0.6423, 0.1293, 0.5033], ["O", 0.6124, 0.0736, 0.9589], ["N", 0.7795, 0.7316, 0.8901], ["Mg", 0.9101, 0.0123, 0.6008], ["O", 0.6538, 0.8385, 0.5903], ["O", 0.7581, 0.4691, 0.682], ["O", 0.8655, 0.3099, 0.6122], ["O", 0.9674, 0.3434, 0.7049], ["Mg", 0.6782, 0.8514, 0.8675], ["O", 0.2767, 0.6387, 0.7641], ["O", 0.8043, 0.5951, 0.5853], ["Mg", 0.0124, 0.8084, 0.6682], ["Mg", 0.102, 0.4772, 0.9408], ["Mg", 0.8558, 0.4011, 0.9224], ["Mg", 0.3394, 0.8331, 0.5143], ["Mg", 0.007, 0.3959, 0.7598], ["Mg", 0.2166, 0.6443, 0.6461], ["Mg", 0.4817, 0.517, 0.8342], ["O", 0.5429, 0.6336, 0.571], ["Mg", 0.4747, 0.8975, 0.8332], ["O", 0.9928, 0.3585, 0.9509], ["Sc", 0.3061, 0.9504, 0.8878], ["Mg", 0.6214, 0.6024, 0.5228], ["Sc", 0.6087, 0.9803, 0.6166], ["O", 0.8569, 0.2403, 0.5377], ["O", 0.7198, 0.3302, 0.9139], ["O", 0.875, 0.8844, 0.5711], ["O", 0.1824, 0.7887, 0.4952], ["Mg", 0.3033, 0.8156, 0.9551], ["O", 0.7235, 0.5448, 0.8241], ["O", 0.3507, 0.7002, 0.5461], ["Mg", 0.1532, 0.1596, 0.8682]]}, "definitions": "The barrier for holes is the channel's valence edge less the insulator's, and that for electrons is the insulator's conduction edge less the channel's. By our own rule, the glass's valence edge passes over one filled level for every 20 anions, which in oxides usually puts it 0.2 to 0.7 eV under the highest, and with nitrogen can put it further. Its conduction edge passes over up to as many empty levels that are spread over fewer than ten atoms.", "run_times": ["r²SCAN and HSE06 on the channel's crystal in our DFT code (8 atoms): 52 s on 16 vCPUs (AMD EPYC).", "melt, quench and vibrations of the glass with PET-MAD, 6 runs (123 atoms): 1,158 to 2,441 s each on 4 vCPUs (AMD EPYC, Intel Xeon).", "r²SCAN relaxation of the glass in our DFT code, 6 runs (123 atoms): 142 to 513 s each on 16 vCPUs (Intel Xeon).", "levels of the glass in our DFT code, once with HSE06 and twice with dielectric-dependent PBE0, 6 runs (123 atoms): 346 to 583 s each on 16 vCPUs (AMD EPYC).", "melt and quench of the insulator on the channel with PET-MAD, 10 runs (294 atoms): 1,305 to 1,691 s each on 16 vCPUs (AMD EPYC).", "r²SCAN relaxation of the stack in our DFT code, 10 runs (294 atoms): 395 to 929 s each on 16 vCPUs (AMD EPYC, Intel Xeon)."]}